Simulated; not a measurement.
{"formula": "YCuTe2", "space_group": "P3m1", "property": "point defect", "of": {"defect": "interstitial H"}, "method": {"name": "HSE06 supercell at one k-point, with the atoms held where r²SCAN+rVV10 left them after a search in PBEsol, and corrected for its size", "program": "VASP 6.6.1, with our DFT code for the band gap and the permittivities, our DFT code for the step to the valence-band top, and pydefect 0.10.1 for the correction", "known_error": "Hydrogen's levels were 0.09 eV from measured ones on average in eight semiconductors. Any check of this hybrid's levels against measurement, here or in the notes, used r²SCAN's step from the supercell's highest filled level to the valence-band top. None was repeated with the hybrid's own step, which is used here. That step is calculated in our DFT code, and is taken to be the same in VASP."}, "notes": ["Charges from +1 to −1 were calculated, in a supercell of 48 atoms whose images lie 11.0 Å apart. There, at one mean-value k-point, away from Γ, VASP relaxed 13 defect structures with PBEsol, and then, with r²SCAN+rVV10, the best at each charge that the defect held. A relaxation stops, often at its first step in the second functional, once it is predicted to gain under 4 meV more in the first or 8 meV in the second, and that gain is counted. One that runs out of steps may have up to 50 meV left. The size correction (after Kumagai and Oba) uses a static permittivity of 13.5 to 18.2 by axis.", "Only its likeliest places were calculated, so a lower one may have been missed. Only the nearest neighbours are listed, so longer bonds may be left out.", "The remaining notes are on the crystal's structure and ground state.", "r²SCAN+rVV10 puts Cu's and Ag's filled d levels too high, so such a compound's gap is typically 0.6 to 1.1 eV too narrow, and can close.", "With spin–orbit coupling a gap in r²SCAN+rVV10 is usually too narrow, so it needn't be nearer the real one than the gap without."], "caution": "The crystal's structure or ground state is in some doubt; see the notes after the results.", "structure": {"cell": {"a": 4.323, "c": 6.856}, "sites": [["Y", "1a", 0, 0, 0], ["Cu", "1b", "1/3", "2/3", 0.3732], ["Te", "1b", "1/3", "2/3", 0.7523], ["Te", "1c", "2/3", "1/3", 0.2771]], "relaxed_in": "r²SCAN+rVV10", "starting_structure": "a calculated one from the Open Quantum Materials Database"}, "values": {"host_band_gap_eV": 1.13, "stable_charges": [1, -1], "transition_levels": [{"charges": "+1/-1", "above_valence_band_eV": 0.24, "below_conduction_band_eV": 0.89}]}, "ground_state": {"method": "r²SCAN+rVV10", "program": "our DFT code", "energy_above_hull_meV_per_atom": 29, "magnetic_order": "none"}, "notes_on_the_results": {"notes": ["VASP then ran HSE06 on three of the defect's structures and on the perfect cell, with the atoms held. Those are the states that were stable in r²SCAN or might become so, and the hybrid hasn't tested any other charge. The valence-band top is the perfect cell's highest level, moved by HSE06's own step from its k-point to the true top, and the gap of 1.1 eV is HSE06's by our DFT code. These values leave out spin–orbit coupling, which narrows the ground state's gap by 0.23 eV. The step from the perfect cell's highest filled level to the valence-band top is 0.31 eV, by two HSE06 runs in our DFT code on r²SCAN+rVV10's structures: the perfect supercell at its one k-point, and the crystal's own cell on a k-mesh. Having only one k-point shifts that level, usually downwards through the exact exchange, and counting the step from it cancels that error.", "As the Fermi level rises through the gap, the defect's charge goes from +1 to −1. (+1/−1) lies 0.24 eV above the valence-band top and 0.89 eV below the conduction-band bottom. It takes more than one electron at once (negative U), and there the charge 0 lies 0.22 eV higher by a hydrogen-like estimate.", "Counting from the valence-band top, the study from r²SCAN+rVV10's energies, in the same gap, has (+1/−1) at 0.27 eV.", "At a charge of +1, it has 1 Te at 1.79 Å. At a charge of −1, it has 1 Cu at 1.76 Å and 3 Y at 2.30 to 2.33 Å.", "The remaining notes are on the crystal's structure and ground state.", "Another structure of this formula, one from the Materials Project in space group P2/m, lies 7 meV per atom below the crystal."]}, "run_times": {"this_property": ["Our DFT code, r²SCAN single point, 2 runs (4 atoms): 6 s (108 k-points) and 9 s (450 k-points) on 4 vCPUs (AMD EPYC).", "Our DFT code, r²SCAN single point with band energies, 3 runs (4 atoms, 243 k-points): from 10 s (bands at 12 k-points) to 15 s (bands at 142 k-points) on 4 vCPUs (AMD EPYC), summing to 36 s.", "Our DFT code, HSE06 single point with band energies (4 atoms, 196 k-points, bands at 3 k-points): 43 s on 16 vCPUs (AMD EPYC).", "Our DFT code, HSE06 single point (4 atoms, 196 k-points): 27 s on 16 vCPUs (AMD EPYC).", "Our DFT code, r²SCAN single point with band energies (4 atoms, 240 k-points, bands at 4 k-points): 5 s on 4 vCPUs (AMD EPYC).", "Our DFT code, r²SCAN DFPT Γ-point phonons, permittivity and Born charges with their ground state (4 atoms, 196 k-points, 700-point k-mesh for the density and further k-points of its own for the field's response): 81 s on 4 vCPUs (AMD EPYC).", "pydefect, finite-size charge corrections, 15 runs: 2 to 3 s each on 4 vCPUs (Intel Xeon), summing to 31 s.", "Our DFT code, HSE06 single point of the perfect supercell for the step to the valence-band top (48 atoms, 1 k-point): 27 s on 16 vCPUs (Intel Xeon).", "Our DFT code, HSE06 single point with band edges for the step to the valence-band top (4 atoms, 196 k-points): 15 s on 16 vCPUs (Intel Xeon).", "Its runs, timed or not, include those on the perfect crystal, and the semilocal search for the defect's structures."]}}